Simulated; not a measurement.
{"material": "amorphous Zr₂₃Si₂₁Te₅₆ oxide", "family": "optical oxide films and glasses", "design": {"base": "Te", "second": "Si", "second_percent": 21, "third": "Zr", "third_percent": 23, "fourth": null, "fourth_percent": 0}, "nominal_atomic_percent": {"O": 66.67, "Si": 7.0, "Te": 18.67, "Zr": 7.67}, "method": "One cell of this glass, which learned potentials quenched from the melt and DFT then relaxed. One cell's values scatter about the glass's. Springs kept the hot anions from pairing. So fast a quench leaves more disorder than a real glass has, and the composition may really crystallise or unmix. VASP then calculated the cells in r²SCAN+rVV10 at one k-point, without spin. A cell counts as relaxed if no force is over 0.15 eV/Å. A learned potential proposes how the ions follow a strain or a field, and directions in which it slides are pinned. That can leave one cell's modulus a fifth too high. The moduli are Voigt's averages, an upper bound. Neighbours are counted within 1.32 times the cation's usual distance to its three nearest anions, and their means are over the cations. The mean bond length averages each kind of bond's median. The formation energy is from the elements' crystals and molecules, whose runs had their own cutoff and k-meshes, with no correction. The electrons' responses are plain r²SCAN's. The spectrum is of independent electrons on a finer mesh, with the empty bands raised by HSE06's shift. Tauc's line is fitted where α is 30,000 to 200,000 per cm, and no gap is given where it ends well below the cells' lowest transitions. The index is at 633 nm, from ε∞ in a finite field, with that spectrum's dispersion.", "check_against_measurements": {"summary": "Against measurements on dense films and bulk glasses of oxides and oxynitrides, this method's mean error, and its root-mean-square error in a change, were: density 1% low and 5% (45 cases); Young's modulus 18% low and 21% (29 cases); index 1% high and 3% (34 cases); dielectric constant κ 3% low and 37% (76 cases); Tauc gap 13% low and 23% (31 cases, and 1 with no value). Over amorphous materials of all sorts, they were 1% high and 2% for 50 bond lengths, and 1% high and 13% for 53 coordination numbers. No formation energy or thermal conductivity was compared.", "properties": {"density": {"bar": "met", "least_change_taken_as_resolved": "12%"}, "Young's modulus": {"bar": "missed, with an error in a change of 21% (23% among films), against a bar of 11% and 64% for predicting no change", "least_change_taken_as_resolved": "26%"}, "refractive index": {"bar": "missed, with an error in a change of 4.1% among films, against a bar of 3.5% and 19% for predicting no change", "least_change_taken_as_resolved": "7%"}, "dielectric constant κ": {"bar": "missed, with an error in a change of 37% (45% among films), against a bar of 15% and 90% for predicting no change", "least_change_taken_as_resolved": "57%"}, "Tauc gap": {"bar": "missed, with an error in a change of 23%, against a bar of 9% and 39% for predicting no change", "least_change_taken_as_resolved": "26%"}, "mean bond length": {"bar": "missed, with an error in a change of 2.7% among films, against a bar of 2% and 22% for predicting no change", "least_change_taken_as_resolved": "4%"}, "mean coordination number": {"bar": "missed, with an error in a change of 13% (15% among films), against a bar of 10% and 69% for predicting no change", "least_change_taken_as_resolved": "17%"}}}, "atoms_in_the_cell": {"O": 66, "Si": 7, "Te": 18, "Zr": 8}, "density_g_per_cm3": 5.101, "youngs_modulus_gpa": 68.073, "mean_coordination": 4.636, "mean_bond_length_angstrom": 1.958, "formation_energy_ev_per_atom": -2.104, "static_dielectric_constant": 19.436, "refractive_index": 2.082, "tauc_gap_ev": 3.722, "bulk_modulus_gpa": 49.458, "shear_modulus_gpa": 26.788, "electronic_dielectric_constant": 4.132, "hse06_gap_between_levels_at_gamma_ev": 4.027, "failures": [], "structure_from_the_learned_potential": {"cubic_cell_side_angstrom": 11.132, "positions_angstrom": {"O": [[2.518, 8.874, 5.52], [0.448, 2.923, 7.713], [10.236, 5.147, 6.43], [7.856, 11.007, 2.598], [2.041, 4.977, 10.834], [9.217, 9.161, 3.775], [4.942, 4.736, 7.253], [0.204, 7.353, 5.152], [5.198, 9.969, 4.745], [8.32, 8.504, 1.19], [7.596, 4.62, 10.539], [9.943, 4.934, 0.995], [0.335, 9.946, 4.283], [8.331, 1.368, 10.021], [2.006, 8.233, 3.029], [4.579, 1.835, 5.118], [4.958, 9.567, 2.012], [3.996, 6.864, 9.691], [2.694, 10.702, 3.617], [2.863, 10.377, 9.828], [1.701, 0.662, 7.855], [2.954, 6.32, 6.221], [2.527, 4.888, 8.313], [4.361, 10.629, 7.6], [0.261, 10.766, 10.09], [0.503, 8.261, 9.826], [0.535, 9.644, 1.329], [1.331, 5.048, 2.13], [9.008, 9.728, 9.306], [3.249, 3.343, 1.4], [3.468, 5.122, 3.921], [4.722, 8.095, 6.76], [6.596, 0.722, 6.454], [4.927, 3.817, 10.084], [2.247, 7.686, 0.442], [9.555, 10.826, 0.781], [5.02, 0.863, 9.789], [6.952, 3.23, 8.235], [6.084, 1.669, 1.203], [2.512, 2.068, 10.219], [5.916, 6.171, 4.611], [3.872, 5.898, 1.478], [0.158, 5.48, 9.132], [9.231, 7.044, 10.271], [8.641, 10.151, 6.531], [8.298, 6.771, 3.198], [0.081, 10.079, 6.933], [9.776, 1.283, 3.882], [2.941, 3.672, 5.991], [6.575, 7.113, 10.463], [3.356, 0.593, 1.172], [5.335, 9.367, 9.706], [10.257, 7.706, 7.625], [7.985, 4.012, 3.375], [6.024, 7.052, 2.032], [8.707, 2.146, 1.194], [0.088, 2.383, 10.772], [0.754, 2.985, 4.439], [10.454, 5.381, 3.598], [2.293, 8.08, 7.996], [8.216, 7.53, 5.746], [0.55, 1.104, 2.1], [6.743, 3.247, 5.652], [11.066, 7.221, 1.641], [5.295, 3.526, 3.271], [9.805, 1.146, 7.942]], "Si": [[4.37, 10.629, 9.265], [1.262, 8.205, 1.588], [10.938, 5.637, 2.027], [1.858, 9.419, 4.158], [2.67, 4.817, 1.203], [3.376, 4.915, 6.94], [3.143, 7.878, 6.618]], "Te": [[0.264, 1.201, 6.783], [9.717, 6.067, 8.235], [0.489, 5.511, 5.163], [6.118, 4.759, 8.972], [10.785, 2.627, 2.998], [5.754, 9.759, 6.486], [6.884, 2.593, 3.802], [5.56, 2.248, 6.851], [8.027, 6.235, 0.431], [7.809, 5.882, 4.826], [4.539, 6.653, 3.219], [9.298, 2.894, 10.649], [4.913, 7.921, 10.97], [4.396, 11.1, 2.826], [3.501, 3.177, 4.125], [7.593, 0.403, 0.734], [7.499, 8.577, 2.92], [8.309, 11.082, 8.155]], "Zr": [[1.429, 0.677, 0.199], [1.237, 9.844, 8.572], [4.452, 2.188, 0.094], [9.983, 8.809, 5.779], [1.93, 6.771, 9.718], [10.047, 9.093, 10.84], [1.383, 3.481, 9.34], [10.1, 10.719, 2.772]]}}, "structure_relaxed_by_dft": {"cubic_cell_side_angstrom": 11.168, "positions_angstrom": {"O": [[2.489, 8.894, 5.548], [0.456, 2.942, 7.738], [10.257, 5.173, 6.429], [7.895, 11.028, 2.573], [2.027, 4.995, 10.862], [9.235, 9.188, 3.788], [4.968, 4.76, 7.28], [0.192, 7.354, 5.146], [5.19, 10.026, 4.784], [8.38, 8.521, 1.205], [7.62, 4.644, 10.555], [9.954, 4.953, 0.998], [0.313, 9.966, 4.306], [8.386, 1.375, 10.064], [1.989, 8.262, 3.045], [4.631, 1.878, 5.122], [4.888, 9.561, 2.019], [4.008, 6.891, 9.727], [2.681, 10.73, 3.64], [2.872, 10.404, 9.843], [1.677, 0.671, 7.913], [2.956, 6.34, 6.269], [2.557, 4.866, 8.349], [4.377, 10.668, 7.62], [0.272, 10.795, 10.149], [0.493, 8.293, 9.857], [0.505, 9.657, 1.343], [1.318, 5.026, 2.13], [9.068, 9.774, 9.312], [3.276, 3.364, 1.382], [3.57, 5.155, 3.955], [4.71, 8.144, 6.786], [6.62, 0.728, 6.51], [4.957, 3.829, 10.109], [2.219, 7.702, 0.444], [9.588, 10.871, 0.768], [5.02, 0.858, 9.834], [6.963, 3.233, 8.262], [6.124, 1.672, 1.187], [2.505, 2.078, 10.274], [5.971, 6.333, 4.617], [3.835, 5.932, 1.492], [0.182, 5.524, 9.124], [9.266, 7.056, 10.296], [8.684, 10.184, 6.552], [8.349, 6.799, 3.225], [0.086, 10.102, 6.966], [9.8, 1.275, 3.884], [2.972, 3.699, 5.988], [6.614, 7.148, 10.473], [3.351, 0.6, 1.193], [5.348, 9.387, 9.711], [10.304, 7.716, 7.646], [8.053, 3.97, 3.416], [6.045, 7.001, 2.013], [8.738, 2.15, 1.186], [0.077, 2.391, 10.813], [0.698, 3.008, 4.473], [10.489, 5.375, 3.616], [2.284, 8.112, 8.03], [8.271, 7.55, 5.776], [0.533, 1.115, 2.115], [6.77, 3.251, 5.676], [11.098, 7.223, 1.67], [5.351, 3.545, 3.282], [9.843, 1.142, 7.943]], "Si": [[4.38, 10.66, 9.286], [1.245, 8.22, 1.605], [10.962, 5.635, 2.04], [1.841, 9.443, 4.179], [2.665, 4.83, 1.198], [3.396, 4.927, 6.965], [3.129, 7.905, 6.646]], "Te": [[0.277, 1.242, 6.82], [9.768, 6.077, 8.246], [0.477, 5.515, 5.169], [6.14, 4.763, 8.988], [10.797, 2.632, 3.02], [5.749, 9.78, 6.508], [6.914, 2.588, 3.834], [5.595, 2.256, 6.866], [8.058, 6.242, 0.406], [7.82, 5.938, 4.856], [4.567, 6.697, 3.189], [9.339, 2.896, 10.684], [4.958, 7.946, 10.969], [4.366, 11.108, 2.821], [3.562, 3.217, 4.135], [7.629, 0.419, 0.72], [7.564, 8.589, 2.923], [8.356, 11.112, 8.16]], "Zr": [[1.411, 0.687, 0.22], [1.233, 9.884, 8.604], [4.48, 2.203, 0.099], [10.04, 8.829, 5.814], [1.929, 6.812, 9.761], [10.071, 9.125, 10.869], [1.404, 3.495, 9.386], [10.116, 10.754, 2.774]]}}, "run_times": ["melt and quench on the learned potential PET-MAD-S 1.6 (with VASP's single points, to correct its pressure), 6 runs (99 to 102 atoms): 3,702 to 7,761 s each on 4 vCPUs (AMD EPYC, Intel Xeon).", "r²SCAN+rVV10 relaxation in VASP, 6 runs (99 to 102 atoms): 345 to 1,336 s each on 16 vCPUs (AMD EPYC, Intel Xeon).", "r²SCAN response to a field in VASP, 4 runs (99 to 102 atoms): 1,117 to 4,078 s each on 16 vCPUs (AMD EPYC, Intel Xeon).", "r²SCAN+rVV10 force constants in VASP, 4 runs (99 to 102 atoms): 553 to 764 s each on 16 vCPUs (AMD EPYC).", "r²SCAN+rVV10 elastic constants in VASP, 6 runs (99 to 102 atoms): 721 to 3,589 s each on 16 vCPUs (AMD EPYC, Intel Xeon).", "HSE06 levels in VASP, 4 runs (99 to 102 atoms): 122 to 266 s each on 16 vCPUs (AMD EPYC, Intel Xeon).", "r²SCAN optical spectrum in VASP, 4 runs (99 to 102 atoms): 492 to 779 s each on 16 vCPUs (AMD EPYC, Intel Xeon)."]}